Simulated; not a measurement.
{"formula": "ScSI", "space_group": "Pmmn", "property": "the gap in a hybrid made for molecules, with unscreened exchange at long range", "method": {"name": "a long-range corrected hybrid, starting from the crystal as relaxed in r²SCAN+rVV10", "program": "dft", "settings": {"hybrid": "CAM-B3LYP"}, "run_in": "CAM-B3LYP", "as_run": ["The DFT code calculated the crystal as relaxed in r²SCAN+rVV10, with no atom moved, in CAM-B3LYP, which has 19% exact exchange at short range and 65% at long range, with parameters fitted to molecules."], "in_general": "CAM-B3LYP (Yanai et al., 2004) and LC-ωPBE (Vydrov and Scuseria, 2006) lack a crystal's screening. Spin–orbit coupling and zero-point motion are left out. Allowing for those, in our tests CAM-B3LYP's gaps were 1 to 3 eV too wide in semiconductors and main-group oxides, and LC-ωPBE's 4 to 5, reaching 5 and 7 with partly filled d shells. CAM-B3LYP was within about 1 eV in alkali halides and alkaline-earth fluorides. The DFT code gives the levels and the moments. Our own scripts find the band edges, taking levels between the k-mesh's points from a like hybrid of shorter range.", "caveats": ["Spin–orbit coupling, which is left out, may narrow this gap. In our tests on 207 iodides, pooled over methods from PBE and r²SCAN to hybrids and G₀W₀, it took 0.2 eV off the gap in the median, and up to 0.5."]}, "notes": ["The DFT code calculated the crystal as relaxed in r²SCAN+rVV10, with no atom moved, in CAM-B3LYP, which has 19% exact exchange at short range and 65% at long range, with parameters fitted to molecules."], "values": {"band_gap_by_CAM-B3LYP_in_eV": 5.31}, "structure": {"origin_choice": 2, "cell": {"a": 3.901, "b": 5.07, "c": 8.939}, "sites": [["Sc", "2a", 0.25, 0.25, 0.1122], ["S", "2b", 0.25, 0.75, 0.0767], ["I", "2b", 0.25, 0.75, 0.6512]], "relaxed_in": "r²SCAN+rVV10", "starting_structure": "a calculated one, made by putting other elements into a structure from the Materials Project or the Crystallography Open Database and relaxing it with the learned potential PET-OMat"}, "notes_on_the_results": {"notes": ["Band gap (CAM-B3LYP): 5.31 eV, indirect, from Γ to a point near k = (0.25, 0, 0.5). The least direct gap is 5.44 eV, at Γ. Spin–orbit coupling, which is left out, may narrow this gap. In our tests on 207 iodides, pooled over methods from PBE and r²SCAN to hybrids and G₀W₀, it took 0.2 eV off the gap in the median, and up to 0.5. r²SCAN+rVV10's own gap is 1.99 eV, from Γ to a point near k = (0.17, 0, 0.5), and its least direct gap is 2.04 eV. Here k is in the reciprocal axes of the conventional cell."]}, "run_times": {"this_calculation": ["CAM-B3LYP single point (6 atoms, 64 k-points): 59 s on 16 vCPUs (Intel Xeon).", "The DFT code, double-range-separated hybrid single point with band energies (6 atoms, 64 k-points, bands at 5 k-points): 1.9 min on 16 vCPUs (Intel Xeon).", "Together these used 45 vCPU-minutes."]}}